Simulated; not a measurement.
{"material": "amorphous La₆₁Hf₂₀Sr₁₉ oxide", "family": "amorphous high-κ oxides", "design": {"base": "La", "second": "Hf", "second_percent": 20, "third": "Sr", "third_percent": 19, "fourth": null, "fourth_percent": 0, "nitrogen": 0}, "nominal_atomic_percent": {"Hf": 7.98, "La": 24.35, "O": 60.08, "Sr": 7.58}, "method": "One cell of this glass, which learned potentials quenched from the melt and DFT then relaxed. One cell's values scatter about the glass's. Springs kept the hot anions from pairing. So fast a quench leaves more disorder than a real glass has, and the composition may really crystallise or unmix. VASP then calculated the cells in r²SCAN+rVV10 at one k-point, without spin. A cell counts as relaxed if no force is over 0.15 eV/Å. A learned potential proposes how the ions follow a strain or a field, and directions in which it slides are pinned. That can leave one cell's modulus a fifth too high. The moduli are Voigt's averages, an upper bound. Neighbours are counted within 1.32 times the cation's usual distance to its three nearest anions, and their means are over the cations. The mean bond length averages each kind of bond's median. The formation energy is from the elements' crystals and molecules, whose runs had their own cutoff and k-meshes, with no correction. The electrons' responses are plain r²SCAN's. The spectrum is of independent electrons on a finer mesh, with the empty bands raised by HSE06's shift. Tauc's line is fitted where α is 30,000 to 200,000 per cm, and no gap is given where it ends well below the cells' lowest transitions. The index is at 633 nm, from ε∞ in a finite field, with that spectrum's dispersion.", "check_against_measurements": {"summary": "Against measurements on dense films and bulk glasses of oxides and oxynitrides, this method's mean error, and its root-mean-square error in a change, were: density 1% low and 5% (45 cases); Young's modulus 18% low and 21% (29 cases); index 1% high and 3% (34 cases); dielectric constant κ 3% low and 37% (76 cases); Tauc gap 13% low and 23% (31 cases, and 1 with no value). Over amorphous materials of all sorts, they were 1% high and 2% for 50 bond lengths, and 1% high and 13% for 53 coordination numbers. No formation energy or thermal conductivity was compared.", "properties": {"density": {"bar": "met", "least_change_taken_as_resolved": "12%"}, "Young's modulus": {"bar": "missed, with an error in a change of 21% (23% among films), against a bar of 11% and 64% for predicting no change", "least_change_taken_as_resolved": "26%"}, "refractive index": {"bar": "missed, with an error in a change of 4.1% among films, against a bar of 3.5% and 19% for predicting no change", "least_change_taken_as_resolved": "7%"}, "dielectric constant κ": {"bar": "missed, with an error in a change of 37% (45% among films), against a bar of 15% and 90% for predicting no change", "least_change_taken_as_resolved": "57%"}, "Tauc gap": {"bar": "missed, with an error in a change of 23%, against a bar of 9% and 39% for predicting no change", "least_change_taken_as_resolved": "26%"}, "mean bond length": {"bar": "missed, with an error in a change of 2.7% among films, against a bar of 2% and 22% for predicting no change", "least_change_taken_as_resolved": "4%"}, "mean coordination number": {"bar": "missed, with an error in a change of 13% (15% among films), against a bar of 10% and 69% for predicting no change", "least_change_taken_as_resolved": "17%"}}}, "known_limit": "In the comparison with measurements, five of nine films with much La or Zr had a calculated κ of 1.6 to 1.8 times the measured one, though two of LaLuO₃ had a third too little. So a rise in κ that comes from adding either may not be real.", "atoms_in_the_cell": {"Hf": 8, "La": 24, "O": 60, "Sr": 8}, "density_g_per_cm3": 6.577, "youngs_modulus_gpa": 81.132, "mean_coordination": 6.275, "mean_bond_length_angstrom": 2.417, "formation_energy_ev_per_atom": -3.604, "static_dielectric_constant": 29.049, "refractive_index": 2.044, "tauc_gap_ev": 4.985, "bulk_modulus_gpa": 92.094, "shear_modulus_gpa": 29.979, "electronic_dielectric_constant": 4.048, "hse06_gap_between_levels_at_gamma_ev": 4.754, "failures": [], "structure_from_the_learned_potential": {"cubic_cell_side_angstrom": 11.783, "positions_angstrom": {"Hf": [[5.281, 1.053, 10.077], [7.937, 2.875, 10.837], [8.586, 8.367, 2.406], [6.662, 8.66, 5.427], [1.441, 4.659, 6.521], [1.771, 8.568, 1.238], [8.827, 2.065, 2.654], [1.152, 5.677, 0.501]], "La": [[1.808, 1.089, 6.979], [5.333, 9.424, 11.231], [10.089, 5.249, 2.013], [10.798, 0.379, 9.067], [3.629, 6.585, 10.056], [2.919, 4.781, 3.321], [10.621, 8.255, 11.173], [9.696, 6.848, 6.172], [8.181, 9.394, 8.514], [10.135, 2.937, 5.691], [3.114, 10.109, 4.299], [2.463, 3.034, 9.757], [3.3, 0.404, 1.392], [0.836, 8.548, 7.631], [11.068, 10.975, 2.124], [1.002, 2.2, 3.623], [6.975, 4.782, 4.355], [6.859, 4.443, 7.849], [10.023, 10.816, 5.527], [7.255, 6.362, 10.865], [0.479, 7.225, 4.057], [4.241, 6.914, 6.64], [5.372, 3.156, 1.24], [6.949, 11.347, 3.15]], "O": [[9.904, 7.51, 8.794], [6.764, 2.156, 2.913], [6.932, 9.403, 1.723], [5.925, 8.636, 7.274], [7.477, 8.734, 10.559], [0.642, 9.999, 0.34], [4.025, 2.254, 11.294], [0.941, 1.379, 10.397], [0.809, 4.286, 1.98], [6.687, 2.351, 9.128], [8.464, 4.482, 9.714], [8.562, 8.803, 6.257], [6.387, 3.088, 5.923], [1.491, 7.47, 11.195], [9.488, 1.578, 10.523], [2.53, 3.07, 5.54], [6.405, 6.217, 6.026], [4.228, 11.416, 11.147], [2.774, 5.287, 8.012], [3.418, 0.02, 5.827], [10.911, 1.705, 2.408], [3.597, 8.931, 9.6], [8.97, 3.261, 0.935], [0.571, 3.267, 7.8], [2.628, 4.788, 11.278], [8.785, 6.855, 0.982], [9.971, 6.907, 3.713], [0.904, 10.88, 8.145], [8.774, 0.263, 1.783], [4.62, 11.631, 3.122], [10.048, 10.267, 9.977], [0.09, 4.233, 4.913], [11.422, 8.763, 5.771], [7.276, 7.519, 3.746], [3.725, 1.207, 8.683], [8.899, 1.115, 4.581], [0.128, 6.22, 6.945], [9.116, 3.865, 3.733], [9.14, 11.564, 7.51], [11.746, 7.117, 1.539], [6.62, 4.283, 11.639], [6.656, 10.692, 5.369], [3.308, 2.514, 2.642], [3.522, 9.469, 1.383], [9.066, 4.659, 6.826], [9.712, 9.469, 0.986], [2.717, 8.789, 6.511], [2.457, 6.008, 5.199], [9.278, 9.907, 3.558], [5.186, 7.152, 11.698], [11.726, 0.99, 5.569], [5.16, 4.999, 2.947], [11.342, 5.015, 11.295], [4.763, 8.451, 4.618], [2.528, 6.709, 2.019], [6.272, 11.217, 9.201], [1.514, 0.1, 2.77], [6.651, 1.396, 11.638], [1.145, 9.15, 3.097], [5.64, 6.026, 8.988]], "Sr": [[11.26, 2.598, 0.17], [4.608, 1.855, 4.676], [10.648, 5.083, 8.921], [7.08, 0.859, 7.015], [8.26, 11.129, 11.487], [4.352, 10.357, 7.728], [5.115, 7.518, 2.359], [2.04, 10.847, 10.291]]}}, "structure_relaxed_by_dft": {"cubic_cell_side_angstrom": 11.749, "positions_angstrom": {"Hf": [[5.273, 1.023, 10.057], [7.908, 2.842, 10.823], [8.613, 8.337, 2.395], [6.647, 8.576, 5.413], [1.435, 4.647, 6.486], [1.752, 8.58, 1.248], [8.812, 2.056, 2.641], [1.114, 5.729, 0.452]], "La": [[1.815, 1.066, 6.93], [5.375, 9.414, 11.272], [10.096, 5.23, 2.031], [10.781, 0.371, 9.017], [3.614, 6.612, 10.022], [2.871, 4.81, 3.232], [10.47, 8.114, 11.082], [9.613, 6.81, 6.248], [8.075, 9.408, 8.486], [10.098, 2.893, 5.698], [3.157, 10.077, 4.27], [2.492, 3.029, 9.647], [3.145, 0.341, 1.387], [0.844, 8.499, 7.673], [11.073, 10.967, 2.174], [0.989, 2.223, 3.643], [6.987, 4.779, 4.33], [6.829, 4.412, 7.835], [9.988, 10.789, 5.537], [7.247, 6.318, 10.809], [0.437, 7.259, 4.139], [4.229, 6.881, 6.607], [5.338, 3.087, 1.243], [6.933, 11.294, 3.126]], "O": [[9.71, 7.37, 8.766], [6.761, 2.15, 2.899], [6.949, 9.393, 1.685], [5.898, 8.617, 7.27], [7.545, 8.7, 10.576], [0.9, 10.265, 0.498], [4.035, 2.273, 11.202], [0.952, 1.423, 10.311], [0.767, 4.323, 1.917], [6.65, 2.316, 9.098], [8.426, 4.43, 9.681], [8.527, 8.797, 6.256], [6.331, 3.123, 5.897], [1.346, 7.558, 11.11], [9.483, 1.56, 10.501], [2.514, 3.058, 5.535], [6.535, 6.275, 6.021], [4.218, 11.379, 11.169], [2.784, 5.272, 7.952], [3.448, 0.029, 5.802], [10.908, 1.708, 2.378], [3.589, 8.92, 9.6], [8.961, 3.239, 0.93], [0.554, 3.257, 7.755], [2.504, 4.798, 11.119], [8.784, 6.831, 0.955], [9.9, 6.905, 3.711], [0.911, 10.85, 8.07], [8.775, 0.251, 1.783], [4.605, 11.645, 3.032], [10.099, 10.177, 9.899], [0.077, 4.238, 4.893], [11.361, 8.749, 5.806], [7.24, 7.509, 3.687], [3.727, 1.102, 8.658], [8.859, 1.092, 4.569], [0.124, 6.206, 6.956], [9.099, 3.84, 3.727], [9.066, 11.588, 7.502], [0.0, 7.157, 1.585], [6.615, 4.248, 11.638], [6.593, 10.627, 5.336], [3.224, 2.523, 2.573], [3.555, 9.379, 1.475], [9.027, 4.589, 6.84], [9.772, 9.423, 0.991], [2.72, 8.725, 6.523], [2.425, 5.99, 5.152], [9.264, 9.872, 3.563], [5.198, 7.132, 11.628], [11.638, 0.993, 5.616], [5.132, 4.941, 2.958], [11.186, 5.13, 11.287], [4.746, 8.347, 4.605], [2.58, 6.66, 1.836], [6.262, 11.126, 9.217], [1.527, 0.086, 3.006], [6.648, 1.357, 11.617], [1.187, 9.113, 3.127], [5.594, 6.003, 8.941]], "Sr": [[11.247, 2.628, 0.141], [4.568, 1.874, 4.61], [10.612, 4.993, 8.903], [7.011, 0.863, 6.926], [8.315, 11.081, 11.459], [4.332, 10.322, 7.706], [5.109, 7.462, 2.326], [2.064, 10.844, 10.212]]}}, "run_times": ["melt and quench on the learned potential PET-MAD-S 1.6 (with VASP's single points, to correct its pressure), 6 runs (98 to 100 atoms): 9,315 to 23,705 s each on 4 vCPUs (AMD EPYC).", "r²SCAN+rVV10 relaxation in VASP, 6 runs (98 to 100 atoms): 847 to 4,164 s each on 16 vCPUs (AMD EPYC, Intel Xeon).", "r²SCAN response to a field in VASP, 4 runs (98 to 100 atoms): 1,720 to 3,802 s each on 16 vCPUs (AMD EPYC, Intel Xeon).", "r²SCAN+rVV10 force constants in VASP, 4 runs (98 to 100 atoms): 1,375 to 3,470 s each on 16 vCPUs (AMD EPYC, Intel Xeon).", "r²SCAN+rVV10 elastic constants in VASP, 6 runs (98 to 100 atoms): 2,058 to 4,264 s each on 16 vCPUs (AMD EPYC, Intel Xeon).", "HSE06 levels in VASP, 4 runs (98 to 100 atoms): 380 to 560 s each on 16 vCPUs (AMD EPYC, Intel Xeon).", "r²SCAN optical spectrum in VASP, 4 runs (98 to 100 atoms): 1,429 to 2,202 s each on 16 vCPUs (AMD EPYC, Intel Xeon)."]}